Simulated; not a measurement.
{"formula": "TiZn16", "space_group": "Cmcm", "property": "optical response and colour of a metal", "method": {"name": "r²SCAN", "program": "dft", "known_error": "In our tests on 21 metals, its reflectance near 633 nm missed the measured one by 4 percentage points in the median, but by 19 to 28 in copper, TiN and AuAl₂, and in an earlier test by 38 in VN."}, "notes": ["The spectrum is that of independent particles, without local fields or spin–orbit coupling. The free electrons' damping isn't calculated, but taken as 0.1 eV. The transitions between bands are smeared by 0.1 eV, and their lifetimes, which would smooth peaks and dips, are left out.", "A reflectance is a flat surface's at normal incidence, and the colour is that of its mirror reflection in daylight. They and ε are means over polarisations. The film is free-standing and has that mean ε, and the sunlight is AM1.5G. The sphere is far smaller than the wavelength, and a value for a range is a mean over photon energy.", "The lowest plasmon is taken as the first energy at which ε₁ rises through zero with an ε₂ under 2, or under 5 if that zero is sharp. The strongest peak of energy loss can lie far higher. Over 8 eV ε₁ often grazes zero, so the plasmon can be many eV wide, and another zero could have counted. Its energy hasn't been tested against measurement."], "caution": "The crystal's structure or ground state is in some doubt; see the notes after the results.", "values": {"unscreened_plasma_energy_of_free_electrons_eV": 3.74, "least_unscreened_plasma_energy_over_polarisations_eV": 3.24, "polarisation_of_plasmon_and_onset": "along a", "lowest_plasmon_eV": 13.04, "interband_onset_eV": null, "reflectance_percent": {"450 nm": 72, "550 nm": 69, "633 nm": 68, "650 nm": 68}, "permittivity_at_633_nm": {"ε1": -8.0, "ε2": 42}, "interband_ε2": {"0.5 eV": 84, "0.75 eV": 68, "1 eV": 71, "1.25 eV": 57, "1.5 eV": 51, "2 eV": 41, "3 eV": 21, "5 eV": 3.5}, "plasmonic_quality_−ε1/ε2_at_633_nm": 0.19, "colour_CIELAB": {"L*": 86, "a*": 1, "b*": -2, "C*": 2}, "sunlight_absorbed_by_an_opaque_piece_percent": 30, "daylight_through_a_10_nm_film_percent": 9, "width_of_hyperbolic_range_eV": 0.0, "absorption_of_a_small_sphere_in_water_um2_per_um3": {"400 to 700 nm": 7.2, "700 to 1350 nm": 2.6}, "mean_interband_ε2_from_800_to_2500_nm": 64}, "structure": {"cell": {"a": 7.54, "b": 11.251, "c": 11.583}, "sites": [["Ti", "4c", 0, 0.0466, 0.25], ["Zn", "4a", 0, 0, 0], ["Zn", "4c", 0, 0.2875, 0.25], ["Zn", "8f", 0, 0.1762, 0.64], ["Zn", "8f", 0, 0.381, 0.5328], ["Zn", "8g", 0.1662, 0.6445, 0.25], ["Zn", "16h", 0.1682, 0.186, 0.0695], ["Zn", "16h", 0.2025, 0.4471, 0.1356]], "relaxed_in": "r²SCAN", "starting_structure": "a measured one from the Crystallography Open Database"}, "ground_state": {"method": "r²SCAN", "program": "dft", "energy_above_hull_meV_per_atom": 0, "magnetic_order": "none"}, "notes_on_the_results": {"notes": ["The free electrons' plasma energy is 3.74 eV (4.1 along a, 3.2 along b and 3.8 along c). The plasmon is given for light polarised along a, where the crystal conducts best. That polarisation's ε₁ first rises through zero at 0.67 eV, but with an ε₂ of 71 that is too damped to count as a plasmon. The lowest zero that is sharp, or has little loss, is the plasmon at 13.04 eV.", "For light polarised along a, the ε₂ of the transitions between bands is already over 1 at 0.3 eV, the lowest energy that is looked at, so no onset is given. A clear window, in which it stays under 1 just above the plasmon, is looked for only where the plasmon lies under 5 eV.", "At 633 nm, depending on the polarisation, it reflects 68% along a, 70% along b and 66% along c, a contrast of 4 points.", "The absorption of a small sphere of it in water has no strong, clear peak between 0.5 and 5 eV, but rises to 54 μm² per μm³ by 5 eV. The sphere's plasmon needs ε₁ near −3.5 and a small ε₂.", "From 1.05 eV to 1.54 eV, ε₁ is negative for one polarisation and positive for another, and that is the widest of several such stretches. But to count as hyperbolic it has to be larger in size than ε₂ in both, and no such range is 0.05 eV wide. Within that stretch it comes nearest at 1.40 eV, where ε is −8.2 + 53i along a, 6.4 + 55i along b and −4.7 + 48i along c.", "The remaining notes are on the crystal's structure and ground state.", "Its volume ends 5% smaller than in the measured structure from which it began, which is beyond the usual error."]}, "run_times": {"this_property": ["r²SCAN single point with independent-particle optics (34 atoms, 144 k-points, 160 empty bands): 1.7 h on 16 vCPUs (AMD EPYC)."]}}